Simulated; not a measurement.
{"formula": "Rb2PuCl6", "space_group": "P6_3mc", "property": "a calculation that gave no result", "of": {"calculation": "harmonic phonons", "settings": {"functional": "r2SCAN", "listed": true}}, "method": {"name": "harmonic phonons, for the crystal as relaxed in r²SCAN+rVV10", "program": "dft"}, "notes": ["The remaining notes are on the crystal's structure and ground state.", "A partly filled 5f shell has several states in r²SCAN, and a calculation can end in one that is up to 0.1 eV per atom above the lowest, with another gap and another ranking of the magnetic orders.", "r²SCAN puts the filled 5f levels of plutonium too high and the empty ones too low, so the real gap may be much wider than r²SCAN's, as it was by 1.5 to 2 eV in our tests of three dioxides.", "r²SCAN+rVV10 can choose the wrong magnetic order, or give one to a crystal that really has none."], "caution": "The crystal's structure or ground state is in some doubt; see the notes after the results.", "structure": {"cell": {"a": 7.292, "c": 11.59}, "sites": [["Rb", "2a", 0, 0, 0], ["Rb", "2b", "1/3", "2/3", 0.2487], ["Pu", "2b", "1/3", "2/3", 0.8659], ["Cl", "6c", 0.1592, 0.8408, 0.748], ["Cl", "6c", 0.5001, 0.4999, 0.9958]], "relaxed_in": "r²SCAN+rVV10", "starting_structure": "a calculated one from the Materials Project"}, "ground_state": {"method": "r²SCAN+rVV10", "program": "dft", "energy_above_hull_meV_per_atom": 0, "magnetic_order": "ferromagnetic", "kind_of_order_is_decided_in_this_method": false}, "notes_on_the_results": {"notes": ["It was stopped before it finished.", "The remaining notes are on the crystal's structure and ground state.", "The ground state's moments on plutonium are the spins alone, without the orbital moments that spin–orbit coupling brings. The real moments on plutonium, and their order, may be quite different, or they may vanish.", "The magnetic order is undecided, since the lowest states are too close to rank with confidence.", "A distortion to a lower symmetry strains the crystal by up to 0.7% and shifts atoms by up to 0.02 Å, which is averaged out in the structure that is given."]}, "run_times": {"this_calculation": ["r²SCAN+rVV10 single point, 60 runs (spin-polarised): from 3.3 min (18 atoms, 64 k-points) to 80 min (36 atoms, 32 k-points) on 16 vCPUs (AMD EPYC), summing to 42 h.", "r²SCAN+rVV10 single point, 20 runs (36 atoms, 32 k-points, spin-polarised): 24 to 34 min each on 32 vCPUs (AMD EPYC), summing to 9.5 h.", "r²SCAN+rVV10 single point, with its SCF unconverged, 21 runs (36 atoms, 32 k-points, spin-polarised): 34 to 82 min each on 16 vCPUs (AMD EPYC), summing to 17 h.", "PBEsol+U single point, 2 runs (36 atoms, 12 k-points, spin-polarised): 3.5 to 3.8 min each on 4 vCPUs (AMD EPYC).", "PBEsol+U single point, 2 runs (spin-polarised): 37 s (18 atoms, 96 k-points) and 3.0 min (36 atoms, 54 k-points) on 16 vCPUs (AMD EPYC).", "PBEsol+U search for the lowest filling of the orbitals (36 atoms, 4 k-points, spin-polarised, light settings): 12 min on 4 vCPUs (AMD EPYC).", "PBEsol+U relaxation (36 atoms, 12 k-points, spin-polarised, 5 steps): 2.5 min on 16 vCPUs (AMD EPYC).", "PBEsol+U single point with band energies, 3 runs (18 atoms, 96 k-points, spin-polarised): from 51 s (bands at 10 k-points) to 70 s (bands at 42 k-points) on 16 vCPUs (AMD EPYC), summing to 3.0 min.", "PBEsol+U DFPT permittivity and Born charges with their ground state (18 atoms, 32 k-points, spin-polarised): 4.8 min on 16 vCPUs (AMD EPYC).", "Together these used 1246 vCPU-hours."]}}